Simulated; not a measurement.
{"material": "amorphous SiO₂/largely crystalline HfO₂ with an oxide layer of 50% Ce and 50% Po", "family": "dipole layers between amorphous silica and largely crystalline hafnia", "design": {"dopant": "Ce", "codopant": "Po", "share": 50}, "added_cations_1e14_per_cm2": {"Ce": 3.63, "Po": 3.63}, "method": "Learned potentials made this structure. NEP89 quenched the two films, and PET-MAD relaxed them, and then, with every mass set to 25 u, melted the middle of the stack at 5000 K, held it at 3200 K for 4.5 ps, cooled it to 1400 K in 9 ps and then to 100 K, and relaxed it. r²SCAN at 500 eV (PAW, Γ point, dipole correction) then relaxed it for up to 12 steps, towards 0.12 eV/Å. Atoms tagged 0 stayed where the potentials put them, and those tagged 2 moved as one body. The undoped stacks' and crystalline oxides' values were calculated beforehand in the DFT code, with the same PAW files. A threshold shift is the vacuum step of a blank, which is the same stack with a layer of HfO₂, less this stack's.", "check_against_measurements": "This method missed its check: for six elements, differences between mean shifts were 0.32 V off, where 0.25 was allowed and predicting no change gives 0.44. That supports a large change's direction, and not its size. The other quantities are unchecked. No measured shift was compared for Ce. No measured shift was compared for Po.", "limits": "There is no silicon channel, gate metal or fixed charge, and the layer was put at the interface by hand. The potentials have no explicit long-range electrostatics. PET-MAD's energies favour large dipoles more than r²SCAN's do, so it probably exaggerates differences between layers. The slab's free faces can set its gap. The melt's height is fixed by an assumed volume for each oxide, which the added thickness mostly repeats.", "note": "This is one small glass. Its step scatters from glass to glass by 0.6 to 1.2 V, depending on the layer, so only the mean of many is a prediction. A state's shares are as the DFT code divides it among the atoms, and another division would give other shares.", "zero_of_the_shifts": "The blank only adds HfO₂ to HfO₂, which should shift nothing, yet its vacuum step lies 0.26 ± 0.05 V from that of the stack with no layer, for an unknown cause. So the zero of these shifts is unsure by about that much, and those from the blank were mostly more negative than the measured ones.", "threshold_shift_of_all_cells_V": {"mean": -0.741, "standard_error": 0.06, "cells": 122, "mean_from_the_stack_with_no_layer": -0.474}, "r2SCAN": {"vacuum_step_hafnia_less_silica_eV": -0.051, "slab_gap_eV": 1.248, "highest_filled_state_shares": {"O": 0.95, "Si": 0.0, "Hf": 0.05, "Ce": 0.0, "Po": 0.0}, "lowest_empty_state_shares": {"O": 0.04, "Si": 0.0, "Hf": 0.0, "Ce": 0.96, "Po": 0.0}, "threshold_shift_V": -1.519, "largest_force_left_eV_per_angstrom": 0.1, "dopants": {"Ce": {"effective_coordination_number": 4.46, "oxygen_bond_angstrom": 2.197, "share_of_its_oxygens_on_Si": 0.29, "share_of_its_oxygens_on_Hf": 0.65}, "Po": {"effective_coordination_number": 3.7, "oxygen_bond_angstrom": 2.092, "share_of_its_oxygens_on_Si": 0.41, "share_of_its_oxygens_on_Hf": 0.53}}, "Si_O_Si_bridges": 41, "oxygens_on_one_Si": 14, "O_O_bonds": 0}, "structure_from_the_learned_potentials": {"cell_angstrom": [10.5, 10.5, 30.0], "elements": "O Si Si O O Si Si O O Si O O O O O O Si Si O O O O O Si O O O O O Si O O Si Si Si O O O O O Si O Si O O Si O Si O O O O O O Si Si Si O Si O Si O O O O O Si Si Si O O O O O O O Hf O O Hf Hf O Hf O Hf O O Hf O O O Hf O O Hf O Hf O O Hf O O O O Hf O O O Hf Hf O O O Hf O Hf O Hf O O O Hf O Hf O Hf O O O Hf O O Hf O O Hf O Hf O O O Hf O O O O Ce O Po O O O O O O O Ce Ce Po O Po O O O O O Po Ce", "tags": "011101101001001000001100111100000101100011010011010001100011010011011000122121121211212112122221111211222212211222212111211221121211122122112122111111111111111111111111", "positions_angstrom": [[3.617, 1.126, 7.566], [8.413, 0.839, 14.697], [7.909, 0.094, 11.914], [8.16, 0.932, 10.505], [2.63, 7.328, 5.74], [7.064, 5.902, 11.821], [1.553, 1.15, 10.902], [6.095, 4.151, 5.976], [5.764, 4.467, 18.022], [1.507, 3.139, 6.362], [9.418, 0.23, 6.193], [1.838, 8.207, 10.126], [2.141, 4.634, 6.123], [0.182, 6.115, 6.185], [5.836, 3.144, 10.499], [10.441, 2.784, 6.03], [6.279, 2.517, 6.167], [1.749, 6.162, 6.516], [7.219, 9.412, 7.045], [8.988, 1.961, 8.116], [2.589, 1.752, 18.144], [8.302, 1.226, 13.068], [2.459, 2.173, 5.466], [8.832, 9.543, 7.146], [9.664, 8.126, 19.478], [4.194, 8.633, 11.082], [8.23, 5.295, 10.843], [3.301, 8.29, 19.215], [9.32, 8.074, 6.75], [2.61, 7.685, 8.835], [4.846, 8.746, 6.506], [6.202, 2.205, 7.766], [6.778, 5.261, 6.967], [9.203, 7.879, 12.486], [9.443, 6.507, 7.121], [0.21, 1.137, 9.998], [4.9, 7.088, 13.516], [1.699, 2.822, 7.957], [9.465, 6.393, 8.753], [7.808, 2.2, 5.715], [0.986, 3.739, 14.988], [5.912, 6.558, 10.927], [3.26, 8.761, 6.283], [9.99, 7.126, 11.283], [5.09, 1.649, 5.45], [9.194, 1.832, 6.491], [2.816, 1.641, 10.046], [2.589, 8.761, 11.449], [9.324, 9.931, 8.644], [0.158, 4.641, 10.603], [3.969, 6.852, 9.149], [2.619, 8.9, 7.76], [6.53, 4.688, 8.467], [1.999, 10.285, 11.623], [5.294, 3.629, 12.012], [3.077, 2.262, 8.593], [6.088, 8.315, 7.412], [6.265, 6.781, 6.922], [9.645, 5.906, 10.286], [0.051, 9.188, 16.168], [3.602, 1.123, 5.935], [4.948, 2.42, 13.018], [8.343, 5.433, 6.622], [1.749, 6.509, 8.123], [9.046, 9.416, 11.978], [1.517, 5.229, 15.378], [5.746, 3.326, 8.844], [9.267, 0.881, 9.315], [5.04, 7.61, 10.12], [5.972, 8.356, 9.045], [3.092, 10.142, 5.432], [4.138, 3.494, 8.693], [2.269, 0.252, 15.741], [0.275, 7.966, 22.544], [0.323, 9.718, 24.499], [6.807, 9.895, 20.716], [1.689, 9.716, 23.024], [4.015, 10.289, 13.752], [4.914, 9.626, 16.415], [6.938, 2.709, 23.042], [2.544, 4.547, 20.081], [5.527, 0.964, 22.554], [4.216, 2.911, 17.886], [4.441, 3.095, 19.949], [9.53, 4.46, 24.134], [7.492, 1.706, 15.69], [8.382, 9.713, 24.564], [0.874, 5.385, 17.345], [9.579, 6.11, 16.808], [8.049, 4.459, 22.756], [4.122, 7.062, 17.056], [6.938, 6.21, 23.042], [3.125, 9.714, 24.558], [8.384, 6.213, 24.564], [1.689, 2.715, 23.021], [1.456, 9.672, 20.927], [3.093, 8.755, 17.165], [1.171, 2.245, 12.053], [8.237, 4.295, 19.499], [6.941, 9.711, 23.038], [3.845, 0.35, 20.258], [9.979, 0.95, 15.016], [5.568, 2.709, 24.515], [5.522, 4.459, 22.556], [1.688, 6.216, 23.024], [2.804, 7.966, 22.74], [1.58, 9.862, 18.351], [8.053, 7.961, 22.751], [9.528, 7.962, 24.134], [6.221, 4.446, 20.095], [6.763, 6.207, 20.933], [5.524, 7.955, 22.555], [8.383, 2.709, 24.568], [9.53, 0.963, 24.133], [5.569, 6.208, 24.515], [1.962, 0.84, 19.92], [0.273, 4.464, 22.542], [6.361, 0.456, 16.8], [1.737, 2.773, 20.85], [6.86, 7.153, 15.702], [0.325, 2.715, 24.5], [3.784, 1.627, 14.456], [7.665, 9.85, 14.916], [4.271, 4.463, 24.136], [5.568, 9.712, 24.505], [5.543, 5.943, 16.615], [1.783, 6.315, 20.817], [2.806, 0.964, 22.738], [4.764, 1.941, 16.129], [4.271, 7.962, 24.136], [6.893, 2.669, 20.937], [10.466, 1.528, 19.122], [5.58, 1.119, 20.439], [2.802, 4.468, 22.74], [0.324, 6.213, 24.5], [7.839, 8.764, 19.386], [0.277, 0.969, 22.542], [4.273, 0.962, 24.135], [2.435, 8.023, 15.363], [0.58, 4.585, 19.219], [8.055, 0.962, 22.748], [1.158, 8.024, 19.783], [3.126, 2.714, 24.551], [3.126, 6.216, 24.555], [6.537, 4.584, 12.589], [4.36, 5.629, 20.15], [5.612, 8.97, 14.001], [7.754, 7.101, 12.694], [9.891, 3.237, 11.988], [1.452, 7.169, 17.928], [9.92, 7.849, 13.931], [2.866, 4.455, 18.082], [4.583, 4.93, 15.18], [6.494, 9.955, 12.209], [0.418, 3.257, 16.43], [10.332, 3.988, 13.797], [8.835, 7.876, 16.103], [9.714, 3.293, 20.295], [4.932, 7.574, 20.274], [6.396, 7.546, 18.701], [3.38, 5.793, 13.741], [5.832, 1.416, 18.441], [4.0, 4.648, 12.054], [7.825, 9.81, 17.737], [2.221, 2.857, 14.454], [2.186, 7.937, 12.747], [1.233, 9.294, 14.399], [0.602, 0.991, 17.031]]}, "structure_after_r2SCAN": {"cell_angstrom": [10.5, 10.5, 30.0], "elements": "O Si Si O O Si Si O O Si O O O O O O Si Si O O O O O Si O O O O O Si O O Si Si Si O O O O O Si O Si O O Si O Si O O O O O O Si Si Si O Si O Si O O O O O Si Si Si O O O O O O O Hf O O Hf Hf O Hf O Hf O O Hf O O O Hf O O Hf O Hf O O Hf O O O O Hf O O O Hf Hf O O O Hf O Hf O Hf O O O Hf O Hf O Hf O O O Hf O O Hf O O Hf O Hf O O O Hf O O O O Ce O Po O O O O O O O Ce Ce Po O Po O O O O O Po Ce", "tags": "011101101001001000001100111100000101100011010011010001100011010011011000122121121211212112122221111211222212211222212111211221121211122122112122111111111111111111111111", "positions_angstrom": [[3.617, 1.126, 7.566], [8.696, 0.99, 14.648], [8.053, 0.182, 11.912], [8.264, 1.03, 10.512], [2.63, 7.328, 5.74], [7.152, 5.966, 11.808], [1.584, 1.143, 10.885], [6.095, 4.151, 5.976], [6.107, 4.707, 17.937], [1.507, 3.139, 6.362], [9.418, 0.23, 6.193], [1.868, 8.219, 10.132], [2.141, 4.634, 6.123], [0.182, 6.115, 6.185], [5.894, 3.159, 10.482], [10.441, 2.784, 6.03], [6.279, 2.517, 6.167], [1.749, 6.162, 6.516], [7.219, 9.412, 7.045], [8.988, 1.961, 8.116], [2.916, 2.026, 18.016], [8.517, 1.335, 13.019], [2.459, 2.173, 5.466], [8.832, 9.543, 7.146], [9.991, 8.4, 19.363], [4.242, 8.654, 11.044], [8.319, 5.33, 10.852], [3.611, 8.558, 19.127], [9.32, 8.074, 6.75], [2.61, 7.685, 8.835], [4.846, 8.746, 6.506], [6.202, 2.205, 7.766], [6.778, 5.261, 6.967], [9.328, 7.96, 12.442], [9.443, 6.507, 7.121], [0.304, 1.094, 9.908], [5.115, 7.194, 13.444], [1.699, 2.822, 7.957], [9.465, 6.393, 8.753], [7.808, 2.2, 5.715], [1.228, 3.918, 14.919], [5.981, 6.569, 10.896], [3.26, 8.761, 6.283], [10.098, 7.163, 11.254], [5.09, 1.649, 5.45], [9.194, 1.832, 6.491], [2.853, 1.656, 10.055], [2.653, 8.772, 11.438], [9.324, 9.931, 8.644], [0.238, 4.67, 10.608], [3.969, 6.852, 9.149], [2.619, 8.9, 7.76], [6.53, 4.688, 8.467], [2.055, 10.293, 11.619], [5.407, 3.674, 11.999], [3.077, 2.262, 8.593], [6.088, 8.315, 7.412], [6.265, 6.781, 6.922], [9.726, 5.93, 10.281], [0.348, 9.338, 16.11], [3.602, 1.123, 5.935], [5.115, 2.46, 13.002], [8.343, 5.433, 6.622], [1.749, 6.509, 8.123], [9.175, 9.492, 11.905], [1.776, 5.413, 15.279], [5.746, 3.326, 8.844], [9.327, 0.89, 9.299], [5.06, 7.596, 10.113], [5.972, 8.356, 9.045], [3.092, 10.142, 5.432], [4.138, 3.494, 8.693], [2.522, 0.442, 15.632], [0.638, 8.295, 22.398], [0.687, 10.046, 24.352], [7.139, 10.178, 20.576], [2.053, 10.044, 22.878], [4.192, 10.372, 13.698], [5.201, 9.871, 16.325], [7.302, 3.038, 22.896], [2.91, 4.842, 19.975], [5.89, 1.293, 22.408], [4.556, 3.167, 17.775], [4.782, 3.378, 19.839], [9.893, 4.789, 23.988], [7.857, 1.924, 15.655], [8.746, 10.042, 24.418], [1.216, 5.664, 17.268], [9.894, 6.329, 16.75], [8.413, 4.788, 22.609], [4.422, 7.32, 16.96], [7.302, 6.539, 22.896], [3.488, 10.043, 24.412], [8.747, 6.542, 24.418], [2.052, 3.044, 22.875], [1.818, 9.989, 20.794], [3.351, 8.979, 17.098], [1.139, 2.202, 12.04], [8.581, 4.648, 19.382], [7.305, 10.04, 22.891], [4.223, 0.619, 20.081], [10.271, 1.066, 14.897], [5.932, 3.038, 24.368], [5.886, 4.787, 22.41], [2.052, 6.545, 22.877], [3.168, 8.295, 22.594], [1.876, 10.146, 18.262], [8.416, 8.29, 22.604], [9.892, 8.291, 23.988], [6.568, 4.77, 19.997], [7.127, 6.573, 20.782], [5.887, 8.284, 22.409], [8.746, 3.038, 24.421], [9.894, 1.291, 23.986], [5.932, 6.536, 24.368], [2.339, 1.162, 19.828], [0.636, 4.793, 22.396], [6.677, 0.684, 16.724], [2.1, 3.077, 20.718], [7.1, 7.382, 15.587], [0.689, 3.044, 24.353], [3.958, 1.704, 14.465], [7.887, 10.05, 14.894], [4.635, 4.792, 23.99], [5.931, 10.04, 24.359], [5.836, 6.182, 16.571], [2.142, 6.616, 20.694], [3.17, 1.292, 22.592], [5.063, 2.126, 16.03], [4.635, 8.291, 23.99], [7.26, 2.987, 20.79], [10.796, 1.839, 19.046], [5.938, 1.421, 20.317], [3.166, 4.796, 22.594], [0.688, 6.542, 24.354], [8.136, 8.94, 19.331], [0.641, 1.298, 22.396], [4.636, 1.291, 23.988], [2.75, 8.224, 15.283], [0.921, 4.878, 19.125], [8.419, 1.29, 22.601], [1.48, 8.321, 19.718], [3.489, 3.043, 24.404], [3.489, 6.545, 24.409], [6.653, 4.634, 12.574], [4.71, 5.935, 20.034], [5.79, 9.072, 14.049], [7.874, 7.184, 12.633], [9.985, 3.336, 12.025], [1.77, 7.446, 17.836], [10.057, 8.008, 13.875], [3.209, 4.728, 17.966], [4.829, 5.11, 15.203], [6.645, 10.058, 12.246], [0.668, 3.451, 16.361], [10.572, 4.158, 13.729], [9.095, 8.084, 16.055], [10.036, 3.624, 20.208], [5.252, 7.874, 20.169], [6.668, 7.798, 18.547], [3.62, 5.891, 13.743], [6.198, 1.712, 18.324], [4.12, 4.687, 12.066], [8.112, 10.005, 17.687], [2.465, 3.044, 14.368], [2.293, 7.964, 12.747], [1.477, 9.45, 14.364], [0.867, 1.219, 16.994]]}, "run_times": ["melt and quench of 2 cells with the learned potential PET-MAD, 64 runs (168 atoms): 2,161 to 6,933 s each on 4 vCPUs (AMD EPYC, Intel Xeon).", "r²SCAN relaxation, 127 runs (168 atoms): 713 to 6,654 s each on 16 vCPUs (AMD EPYC, Intel Xeon).", "HSE06 single point, 4 runs (168 atoms): 959 to 1,657 s each on 16 vCPUs (AMD EPYC, Intel Xeon).", "r²SCAN relaxation, with no result as it passed its time limit: 21,604 s on 16 vCPUs (Intel Xeon)."]}